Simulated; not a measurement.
{"formula": "MnIn4SnS8", "space_group": "R3m", "property": "surface energy and work function", "of": {"face": "(0 2 -2 1)", "terminations": ["2 S (out of 3 S), with S at 0.27 Å beneath it as cut", "S (out of 3 S), with Mn at 0.72 Å beneath it as cut"]}, "method": {"name": "r²SCAN on a slab", "program": "dft", "known_error": "In our r²SCAN tests on four faces of Fe and Ni, work functions were 0.25 to 1.0 eV too low, and Fe's mean surface energy matched measurement; other magnets' are untested."}, "notes": ["The slab was started in the crystal's magnetic order, and no other was tried at the face.", "The surface stress is rough: in our test on one face of a metal, it went from 0.8 to 1.9 N/m with the mesh and the thickness.", "The moments are sizes, for each element's outermost atoms, however deep those lie. Each is within a sphere whose radius is about 0.4 of its atom's shortest bond, so a change in that bond at the face changes the value by that alone.", "The cut shares one plane's atoms unevenly between the two sides, and a face that ends in a whole plane can have very different values.", "The slab's two sides differ, so its energy and stress are their means, and any pair of numbers is in the order of the terminations.", "The slab is bare and stoichiometric. A learned potential (PET-OMat) chose its cut and starting positions, from which r²SCAN relaxed it, with its middle held. A reconstruction may have been missed, and no other thickness was tried.", "The values leave out spin–orbit coupling.", "The remaining notes are on the crystal's structure and ground state.", "Without a U, r²SCAN can turn an insulating sulfide or selenide with moments into a metal, as r²SCAN did GaV₄S₈ in our tests, though most such metals had no gap in HSE06 either.", "r²SCAN can give a metal moments that are too large, or that the real one lacks, and can choose the wrong order."], "caution": "Some of these results are doubtful; see the notes after them.", "values": {"mean_surface_energy_J_per_m2": 0.38, "work_function_eV": [5.13, 5.49], "mean_tensile_surface_stress_averaged_over_directions_N_per_m": 1.2, "outer_atoms_move_out_from_slab_middle_A": [{"S": {"least": -0.06, "greatest": 0.19}}, {"S": -0.18}], "moment_within_spheres_of_topmost_atoms_μB": [{"Mn": 4.21}, {"Mn": 3.65}], "their_moment_within_spheres_in_the_crystal_μB": [{"Mn": 4.28}, {"Mn": 4.28}]}, "structure": {"cell": {"a": 7.693, "c": 18.889}, "sites": [["Mn", "3a", 0, 0, 0], ["In", "3a", 0, 0, 0.3669], ["In", "9b", 0.1572, 0.8428, 0.8292], ["Sn", "3a", 0, 0, 0.5362], ["S", "3a", 0, 0, 0.2329], ["S", "3a", 0, 0, 0.7519], ["S", "9b", 0.1537, 0.8463, 0.0807], ["S", "9b", 0.1816, 0.8184, 0.5836]], "relaxed_in": "r²SCAN", "starting_structure": "a calculated one from the Alexandria database", "slab": {"atoms": 56, "thickness_A": 13.1, "surface_cell": {"a": 7.69, "b": 13.35, "gamma": 106.7}}}, "ground_state": {"method": "r²SCAN", "program": "dft", "energy_above_hull_meV_per_atom": 64, "magnetic_order": "ferromagnetic", "kind_of_order_is_decided_in_this_method": false}, "notes_on_the_results": {"notes": ["Relaxing forms new Sn–S bonds of 2.59 Å in place of severed ones.", "It moves Sn atoms by up to 1.6 Å, so the values are of a face that has rearranged, and may no longer end as it was cut.", "The atoms of so soft a crystal can stay where the learned potential left them, with forces under the limit, so the outer atoms' moves are unsure.", "The cut breaks 7.1 In–S (2.55 to 2.70 Å), 2.0 Mn–S (2.55 to 2.56 Å) and 2.0 Sn–S (2.58 Å) bonds per nm², besides 1.0 Sn–S (3.32 Å) contacts, for the two new faces together.", "Another cut of this face gives 0.32 J/m², as the mean of its two sides.", "The remaining notes are on the crystal's structure and ground state.", "The crystal's relaxation moved far from the starting structure.", "The magnetic order is undecided, since the orders that were compared may have ended in different structures or states."]}, "run_times": {"this_property": ["The learned potential PET-OMat, first guess at the structure, which DFT may not use (14 atoms): 8 s on 4 vCPUs (Intel Xeon).", "The learned potential PET-OMat, screening and relaxations of candidate slabs, 3 runs (at most 96 atoms): from 82 s (1 face) to 4.1 min (12 faces) on 16 vCPUs (AMD EPYC), summing to 7.2 min.", "r²SCAN relaxation in a fixed cell, 6 runs (spin-polarised, cell with vacuum): from 66 s (28 atoms, 25 k-points, 7 steps) to 4.7 min (56 atoms, 15 k-points, 6 steps) on 16 vCPUs, summing to 16 min.", "r²SCAN single point, 11 runs (spin-polarised): from 43 s (28 atoms, 64 k-points, cell with vacuum) to 6.8 min (56 atoms, 64 k-points, cell with vacuum) on 16 vCPUs, summing to 35 min.", "r²SCAN single point with band energies (28 atoms, 64 k-points, bands at 13 k-points, spin-polarised, cell with vacuum): 94 s on 16 vCPUs (AMD EPYC).", "Together these used 16 vCPU-hours.", "These runs were for 6 cuts of its faces together."]}}